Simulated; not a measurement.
{"formula": "Pd2Si", "space_group": "P-62m", "property": "sound speeds, the Debye temperature, and rough estimates of the thermal conductivity", "method": {"name": "Christoffel's equation for sound, starting from the crystal as relaxed in vdW-DF-cx", "program": "VASP 6.6.1", "run_in": "vdW-DF-cx", "by_quantity": ["Debye temperature, longitudinal speed of sound, transverse speed of sound: vdW-DF-cx, from the elastic constants"], "in_general": "The elastic constants, from strained cells in the ground state's own method, give the speeds and the Debye temperature. Cahill's model gives the conductivity of a glass, and Slack's formula a rough one for the crystal, with no scattering calculated and the anharmonicity guessed from Poisson's ratio. In our test on 51 measured crystals, with r²SCAN's elastic constants, Slack's was typically off by a factor of 2.6, either way. The ground state's own program gives the stresses. Our own scripts fit the elastic constants to them, and apply the published formulas."}, "values": {"longitudinal_sound_speed_of_a_polycrystal_in_km/s": 5.34, "shear_sound_speed_of_a_polycrystal_in_km/s": 2.41, "Debye_mean_of_the_sound_speeds_in_km/s": 2.64, "highest_sound_speed_in_any_direction_in_km/s": 5.75, "lowest_sound_speed_in_any_direction_in_km/s": 1.71, "acoustic_impedance_of_a_polycrystal_in_MRayl": 50.8, "Debye_temperature_from_the_elastic_constants_in_K": 326, "least_lattice_thermal_conductivity_at_300_K_by_Cahill's_model_in_W/(m_K)": 0.87, "lattice_thermal_conductivity_at_300_K_by_Slack's_formula_in_W/(m_K)": null}, "structure": {"cell": {"a": 6.476, "c": 3.471}, "sites": [["Pd", "3f", 0.3939, 0, 0], ["Pd", "3g", 0.7351, 0, 0.5], ["Si", "1a", 0, 0, 0], ["Si", "2d", "1/3", "2/3", 0.5]], "relaxed_in": "vdW-DF-cx", "starting_structure": "a measured one from the Crystallography Open Database"}, "notes_on_the_results": {"notes": ["Sound, from the elastic constants by VASP's vdW-DF-cx: in a polycrystal 5.34 km/s lengthwise and 2.41 in shear, from a bulk modulus of 198 GPa, a shear modulus of 55.2 GPa and a density of 9.52 g/cm³. Its acoustic impedance is 50.8 MRayl.", "The three waves' speeds in km/s are 5.25, 3.34 and 2.12 along a; 4.68, 3.34 and 3.34 along c. Over all directions they range from 1.71 to 5.75.", "Debye temperature: 326 K, from a mean speed of 2.64 km/s, which is over the single crystal's directions and weights the slowest waves most.", "Cahill's model gives 0.87 W/(m K) at 300 K for the conductivity that its lattice would have as a glass, which is roughly the least that it could have.", "In vdW-DF-cx it is a metal, whose electrons carry and scatter heat, so Slack's estimate is left out."]}, "run_times": {"this_calculation": ["The learned potential PET-OMat, finite-difference Hessian to precondition DFT's relaxation, 4 runs (9 atoms): 8 to 9 s each on 4 vCPUs (AMD EPYC), summing to 35 s.", "VASP, vdW-DF-cx relaxation in a fixed cell for the elastic constants, 4 runs (9 atoms, 1,377 k-points): from 4.6 min (2 steps) to 20 min (3 steps) on 16 vCPUs, summing to 56 min.", "Together these used 15 vCPU-hours."]}}